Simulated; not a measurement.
{"formula": "Sr2GaTcO6", "space_group": "Fm-3m", "property": "electric field gradients and quadrupole couplings", "method": {"name": "r²SCAN", "program": "dft", "known_error": "In our tests on 74 crystals, none a known magnet or with a U, 83 quadrupole couplings lay typically 10% from the measured ones, but small ones can be far off, and in four salts with nearly degenerate d orbitals Fe's Mössbauer splittings were mostly 1.6 to 3 times too large."}, "notes": ["The gradients are for atoms at rest. Vzz is the tensor's principal value of largest size. A coupling is the size of eQVzz/h, for the isotope's tabulated quadrupole moment Q (Stone, IAEA, INDC(NDS)-0833, 2021).", "The gradients are those of the magnetic state, whose order, uneven filling of the orbitals or slight distortion can give a site a gradient or an asymmetry that the structure's symmetry forbids. Where it makes a site's atoms differ, the largest is given. An NQR line leaves out the hyperfine field of that order, which would split it.", "The remaining notes are on the crystal's structure and ground state.", "Without a U, r²SCAN can turn an insulating oxide or halide with moments into a metal.", "r²SCAN can give a metal moments that are too large, or that the real one lacks, and can choose the wrong order."], "caution": "The crystal's structure or ground state is in some doubt; see the notes after the results.", "structure": {"cell": {"a": 7.816}, "sites": [["Sr", "8c", 0.25, 0.25, 0.25], ["Ga", "4a", 0, 0, 0], ["Tc", "4b", 0.5, 0.5, 0.5], ["O", "24e", 0.2506, 0, 0]], "relaxed_in": "r²SCAN", "starting_structure": "a calculated one from the Alexandria database"}, "values": {"sites": {"Sr": {"Vzz_1e21_V_per_m2": 0.0}, "Ga": {"Vzz_1e21_V_per_m2": 0.0}, "Tc": {"Vzz_1e21_V_per_m2": 0.0}, "O": {"Vzz_1e21_V_per_m2": 6.62, "asymmetry": 0.0, "Vzz_axis": "along ⟨100⟩ (along its bonds to Ga and Tc)", "isotope": "17O", "quadrupole_coupling_size_MHz": 4.1, "highest_NQR_line_MHz": 1.23}}}, "ground_state": {"method": "r²SCAN", "program": "dft", "energy_above_hull_meV_per_atom": 10, "magnetic_order": "ferromagnetic"}, "notes_on_the_results": {"notes": ["Among the atoms of O, Vzz lies along 3 different directions.", "By Löwdin's projections, O's p orbital along the axis of Vzz holds 1.55 electrons, and the two across it 1.71 each on average. These counts move charge from anions to cations, so they compare only between sites with like neighbours, and to about 0.03 electron. In our tests an imbalance of under 0.2 electron followed the gradient poorly.", "The remaining notes are on the crystal's structure and ground state.", "The Tc ions lie on a symmetry axis and, by a rough count from the net moment, may have their d level partly filled. Uniform strains that split it led to no clearly lower state, but no run started from a Jahn–Teller distortion that alternates from ion to ion. So r²SCAN could have missed a gap that needs such a distortion, or an order of the orbitals or charges."]}, "run_times": {"this_property": ["r²SCAN single point with electric field gradients, 2 runs (10 atoms, spin-polarised): 12 s (12×12×12 k-mesh) and 14 s (15×15×15 k-mesh) on 16 vCPUs (Intel Xeon).", "r²SCAN single point (10 atoms, 9×9×9 k-mesh, spin-polarised): 19 s on 4 vCPUs (Intel Xeon).", "Together these used 8.2 vCPU-minutes."]}}